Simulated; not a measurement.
{"formula": "Sc4RhIr2Ga", "space_group": "R-3m", "property": "Mössbauer parameters", "of": {"nucleus": "193Ir"}, "method": {"name": "r²SCAN", "program": "dft", "known_error": "These runs use's own PAW data, which differ from the ground state's."}, "notes": ["Spin–orbit coupling is left out, which can move the gradients at and beside Ir. In our tests it moved some heavy elements' by next to nothing, and Bi's in Bi₂Se₃ by over half."], "values": {"sites": {"Ir": {"isomer_shift_mm_per_s": 1.64, "quadrupole_splitting_mm_per_s": -0.24, "Vzz_1e21_V_per_m2": -1.54, "asymmetry": 0, "Vzz_axis": "along c (towards a neighbouring Sc)"}}}, "structure": {"cell": {"a": 4.58, "c": 22.539}, "sites": [["Sc", "6c", 0, 0, 0.1225], ["Sc", "6c", 0, 0, 0.373], ["Rh", "3a", 0, 0, 0], ["Ir", "6c", 0, 0, 0.2493], ["Ga", "3b", 0, 0, 0.5]], "relaxed_in": "r²SCAN", "starting_structure": "a calculated one from the Alexandria database"}, "ground_state": {"method": "r²SCAN", "program": "dft", "energy_above_hull_meV_per_atom": 21, "magnetic_order": "none"}, "notes_on_the_results": {"notes": ["The parameters are for atoms at rest. Velocities are for the γ ray of 73 keV. The splitting has the sign of eQVzz, for the ground level's tabulated quadrupole moment Q of +751 mb (Stone, IAEA, INDC(NDS)-0833, 2021).", "At Ir, a coarser mesh of k-points changes the quadrupole splitting by 0.01 mm/s.", "By Löwdin's projections in the DFT code, Ir's d orbitals hold 8.09 electrons, and dxy + dx²−y² − (dxz + dyz)/2 − dz² is 0.00, with z along the axis of Vzz. These counts move charge from anions to cations, so they compare only between sites with like neighbours, and to about 0.03 electron. A positive imbalance makes Vzz more positive, but uneven p orbitals, which aren't counted, often outweigh it.", "The isomer shift is against Ir metal, from the density at the nucleus by a straight line that is fitted to the measured shifts of 7 sites. So few sites make the known error itself unsure, and five of them are complex ions, which we calculated in salts of our own choice."]}, "run_times": {"this_property": ["r²SCAN single point with electric field gradients (8 atoms, 2,916 k-points): 76 s on 4 vCPUs (Intel Xeon).", "r²SCAN single point with electric field gradients on a coarser k-mesh as a check (8 atoms, 1,372 k-points): 41 s on 4 vCPUs (Intel Xeon).", "r²SCAN single point (8 atoms, 864 k-points): 25 s on 4 vCPUs (AMD EPYC).", "Together these used 9.5 vCPU-minutes."]}}